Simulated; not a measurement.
{"formula": "Sr2Pt3Al5", "space_group": "Ibam", "property": "relaxed structure and formation energy", "method": {"name": "r²SCAN", "program": "our DFT code", "known_error": "On alloys and other crystals with few anions or none in our tests, it missed measured formation enthalpies by 0.05 eV per atom and volumes by 1.5% on average. Its competing phases and elements may have used any of our builds. Put on one zero, their energies agreed within 0.13 meV per atom in nine of ten, but about one magnetic run in fifty ended in another state."}, "notes": ["The values with spin–orbit coupling rest on a further run, with no atom moved. All the others leave it out. In our tests on six compounds, our DFT code and VASP differed by 0.01 eV per atom on average in the coupling's effect on the formation energy.", "The hull is built from a list of measured and predicted phases of these elements, in the same method. Most of those were relaxed by a learned potential and then loosely by DFT, which in a few left the potential's cell as it was.", "In our tests the cohesive energies of 22 transition metals missed by 0.4 eV per atom on average, and a compound carries its elements' errors in proportion.", "The states at the Fermi level are averaged over about 0.1 eV.", "A label such as Pt1 counts that element's sites, in the structure's order.", "The formation energy is relative to fcc Sr (ferromagnetic in r²SCAN, unlike the real metal; the moments lower that metal by about 8 meV per Sr atom), fcc Pt and fcc Al.", "Our list of phases has no other structure of this formula, so none was compared."], "structure": {"cell": {"a": 10.576, "b": 12.584, "c": 5.962}, "sites": [["Sr", "8j", 0.2301, 0.3629, 0], ["Pt", "4a", 0, 0, 0.25], ["Pt", "8j", 0.1075, 0.6365, 0], ["Al", "4b", 0.5, 0, 0.25], ["Al", "8g", 0, 0.2224, 0.25], ["Al", "8j", 0.1558, 0.0973, 0]], "relaxed_in": "r²SCAN", "before_relaxation": {"source": "a calculated one from the Alexandria database", "space_group": "Ibam", "cell": {"a": 10.616, "b": 12.629, "c": 6.004}, "sites": [["Sr", "8j", 0.2298, 0.3623, 0], ["Pt", "4a", 0, 0, 0.25], ["Pt", "8j", 0.1069, 0.6371, 0], ["Al", "4b", 0.5, 0, 0.25], ["Al", "8g", 0, 0.221, 0.25], ["Al", "8j", 0.157, 0.0968, 0]]}}, "values": {"formation_energy_eV_per_atom": -0.9, "energy_above_hull_meV_per_atom": 59, "cohesive_energy_eV_per_atom": 4.76, "band_gap_eV": 0.0, "states_at_fermi_level_per_eV_per_atom": 0.38, "unenhanced_sommerfeld_coefficient_mJ_per_K2_per_mol_of_atoms": 0.9, "density_g_per_cm3": 7.5, "volume_Å3_per_atom": 19.84, "magnetic_order": "none", "formation_energy_with_spin_orbit_eV_per_atom": -0.887, "band_gap_with_spin_orbit_eV": 0.0, "states_at_fermi_level_with_spin_orbit_per_eV_per_atom": 0.39, "dimensions_of_bonding": 3, "is_polar": false, "nearest_neighbours_Å": {"Pt–Al": 2.54, "Sr–Al": 3.19}, "neighbours": {"Sr": "10 Al at 3.19 to 3.43 Å and 3 Pt (2 at 3.25 and 1 at 3.33 Å)", "Pt1": "6 Al (4 at 2.54 and 2 at 2.80 Å) and 2 Pt at 2.98 Å", "Pt2": "5 Al (2 at 2.54, 1 at 2.55 and 2 at 2.58 Å) and 3 Sr (2 at 3.25 and 1 at 3.33 Å)", "Al1": "4 Pt at 2.54 Å, 2 Al at 2.98 Å and 4 Sr at 3.33 Å", "Al2": "3 Pt (2 at 2.58 and 1 at 2.80 Å), 4 Al (2 at 2.72 and 2 at 2.98 Å) and 4 Sr (2 at 3.36 and 2 at 3.39 Å)", "Al3": "3 Pt (2 at 2.54 and 1 at 2.55 Å), 2 Al at 2.72 Å and 4 Sr (1 at 3.19, 2 at 3.25 and 1 at 3.43 Å)"}, "lowest_mixture_of_other_formulas": [{"formula": "Sr4Pt9Al13", "space_group": "P-6m2", "share_of_atoms": 0.52, "formation_energy_eV_per_atom": -1.025, "structure_is_by_analogy": true}, {"formula": "SrPtAl2", "space_group": "Cmcm", "share_of_atoms": 0.48, "formation_energy_eV_per_atom": -0.888, "structure_is_by_analogy": true}], "energy_above_that_mixture_meV_per_atom": 59}, "notes_on_the_results": {"notes": ["DFT reaches this structure both by itself and after a learned potential has taken the relaxation's first steps. No distortion of lower symmetry was looked for, except any that an order of spins or orbitals brings, so the crystal may be unstable against one.", "The relaxed crystal is itself among the listed phases, one from Alexandria.", "No lower state came from starting with parallel spins."]}, "run_times": {"relaxation_and_ground_state": ["The learned potential PET-MAD, first guess at the structure, which DFT may not use (20 atoms): 14 s on 4 vCPUs (AMD EPYC).", "Our DFT code, r²SCAN single point, 3 runs (20 atoms): from 18 s (96 k-points, light settings) to 24 s (32 k-points, spin-polarised) on 4 vCPUs (AMD EPYC), summing to 66 s.", "Our DFT code, r²SCAN single point, 3 runs (20 atoms): from 11 s (96 k-points, spin-polarised, light settings) to 16 s (288 k-points) on 16 vCPUs (AMD EPYC), summing to 39 s.", "Our DFT code, r²SCAN relaxation, 2 runs (20 atoms): 8 s (45 k-points, 4 steps) and 18 s (96 k-points, 7 steps) on 16 vCPUs (AMD EPYC).", "Our DFT code, r²SCAN single point with band energies (20 atoms, 144 k-points, bands at 116 k-points): 13 s on 16 vCPUs (AMD EPYC).", "Our DFT code, r²SCAN single point with density of states (20 atoms, 45 k-points, 360-point k-mesh for the density of states): 13 s on 16 vCPUs (AMD EPYC).", "Our DFT code, r²SCAN+SOC single point with density of states (20 atoms, 45 k-points, 360-point k-mesh for the density of states): 45 s on 16 vCPUs (AMD EPYC).", "Together these used 42 vCPU-minutes."]}}